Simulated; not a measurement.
{"formula": "YbBr3", "space_group": "R-3", "property": "magnetic ground state among collinear orders", "method": {"name": "r²SCAN+rVV10", "program": "dft", "known_error": "On compounds of Ce, Yb and the actinides in our tests, it told rightly whether a magnet has a net moment or is an antiferromagnet in 29 of 41, and gave moments to 30 of 43 that have no magnetic order. Its competing phases and elements may have used any of our builds. Put on one zero, their energies agreed within 0.13 meV per atom in nine of ten, but about one magnetic run in fifty ended in another state."}, "notes": ["The moments are spins alone, and a site's is that within a sphere whose radius is about 0.4 of its atom's shortest bond.", "The values with spin–orbit coupling rest on a further run, with no atom moved and the spins started along c. All the others leave it out.", "r²SCAN binds trivalent Yb too weakly, by about 0.6 eV for each Yb atom beyond its usual error, and divalent YbCl₂ by 0.4, in our tests against measurement. It also puts Yb's filled 4f levels too high, which narrows the gap of a compound of divalent Yb or closes it.", "The ground state's two gaps alone don't show whether spin–orbit coupling has inverted the bands.", "Beside the open 4f shell of trivalent Ce, Eu or Yb, the gap in r²SCAN+rVV10 usually opens at the 4f levels, and was 4 to 8 times too narrow in our tests on five oxides."], "caution": "Some of these results are doubtful; see the notes after them.", "structure": {"cell": {"a": 6.995, "c": 18.48}, "sites": [["Yb", "6c", 0, 0, 0.1666], ["Br", "18f", -0.0004, 0.344, 0.583]], "relaxed_in": "r²SCAN+rVV10", "starting_structure": "a calculated one from the Alexandria database"}, "values": {"magnetic_order": "antiferromagnetic", "kind_of_order_is_decided_in_this_method": false, "net_moment_μB_per_formula_unit": 0.0, "site_moments_μB": {"Yb": [0.79, -0.79]}, "with_spin_orbit": {"sizes_of_spin_moments_μB": {"Yb": 0.73}}, "without_it_on_the_same_k_points": {"sizes_of_spin_moments_μB": {"Yb": 0.79}}, "list_of_orders": [{"order": "the ground state's order (spins opposed in all of the Yb–Yb pairs at 4.04 Å and all at 6.17 Å)", "energy_meV_per_magnetic_atom": -10.9}, {"order": "spins opposed in all of the Yb–Yb pairs at 4.04 Å and none at 6.17 Å", "energy_meV_per_magnetic_atom": -10.7}, {"order": "spins opposed in 2/3 of the Yb–Yb pairs at 4.04 Å and none at 6.17 Å", "energy_meV_per_magnetic_atom": -8.0}, {"order": "spins opposed in 2/3 of the Yb–Yb pairs at 4.04 Å and all at 6.17 Å", "energy_meV_per_magnetic_atom": -7.9}, {"order": "parallel spins", "energy_meV_per_magnetic_atom": 0}]}, "ground_state": {"method": "r²SCAN+rVV10", "program": "dft", "energy_above_hull_meV_per_atom": 0}, "notes_on_the_results": {"notes": ["By their coarse meshes of k-points, the list's energies can be several meV off.", "The magnetic order is undecided, since the states that were compared may fill their orbitals differently. The values are for the one that ends lowest. Spins are opposed in all of the Yb–Yb pairs at 4.04 Å. The spins form alternating (101) layers, 1.9 to 3.8 Å apart.", "This is the lowest state found from nine collinear starts. The list's distances and energies, per Yb, are from rougher runs with fewer k-points, on the structure relaxed from parallel spins. With the two compared states relaxed and with the full k-points, this state lies 11.0 meV per Yb below parallel spins. The list leaves out further states, from −5.2 up.", "In our runs on such 4f spins, the parallel order and the best opposed one mostly lie within a few meV, so a difference this large probably comes from another filling of the 4f orbitals. So the order is in doubt."]}}